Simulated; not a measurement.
{"formula": "Cu2CdGeS4", "space_group": "Pmn2_1", "property": "point defect", "of": {"defect": "Ge vacancy"}, "method": {"name": "HSE06 supercell at one k-point, with the atoms held where r²SCAN left them after a search in PBEsol, and corrected for its size", "program": "VASP 6.6.1, with our DFT code for the band gap and the permittivities, and pydefect 0.10.1 for the correction", "known_error": "This sort of defect wasn't checked systematically, but donors' levels deeper than 0.1 eV were 0.3 eV from measured ones on average, and anion vacancies' 0.5 eV."}, "notes": ["Charges from +2 to −4 were calculated, in a supercell of 64 atoms whose images lie 11.9 Å apart. There, at one mean-value k-point, away from Γ, VASP relaxed 52 defect structures with PBEsol, and then, with r²SCAN, the best at each charge that the defect held. A relaxation stops, often at its first step in the second functional, once it is predicted to gain under 4 meV more in the first or 8 meV in the second, and that gain is counted. One that runs out of steps may have up to 50 meV left. The size correction (after Kumagai and Oba) uses a static permittivity of 9.8 to 10.7 by axis.", "VASP then ran HSE06 on six of the defect's structures and on the perfect cell, with the atoms held. Those are the states that were stable in r²SCAN or might become so, and the hybrid hasn't tested any other charge. The valence-band top is the perfect cell's highest level, moved by r²SCAN's step from its k-point to the true top, and the gap of 1.7 eV is HSE06's by our DFT code.", "The remaining notes are on the crystal's structure and ground state.", "r²SCAN puts Cu's and Ag's filled d levels too high, so such a compound's gap is typically 0.6 to 1.1 eV too narrow, and can close."], "caution": "Some of these results are doubtful; see the notes after them.", "values": {"host_band_gap_eV": 1.67, "stable_charges": null, "transition_levels": [{"charges": "+2/+1", "above_valence_band_eV": null, "below_conduction_band_eV": null}, {"charges": "+1/0", "above_valence_band_eV": null, "below_conduction_band_eV": null}, {"charges": "0/-1", "above_valence_band_eV": null, "below_conduction_band_eV": null}, {"charges": "-1/-2", "above_valence_band_eV": null, "below_conduction_band_eV": null}, {"charges": "-2/-3", "above_valence_band_eV": 1.65, "below_conduction_band_eV": 0.02}]}, "structure": {"cell": {"a": 7.698, "b": 6.536, "c": 6.293}, "sites": [["Cu", "4b", 0.2494, 0.172, 0], ["Cd", "2a", 0, 0.3423, 0.498], ["Ge", "2a", 0, 0.6776, 0.9958], ["S", "2a", 0, 0.3451, 0.9027], ["S", "2a", 0, 0.7047, 0.3523], ["S", "4b", 0.2304, 0.8449, 0.863]], "relaxed_in": "r²SCAN", "starting_structure": "a measured one from the Crystallography Open Database"}, "ground_state": {"method": "r²SCAN", "program": "our DFT code", "energy_above_hull_meV_per_atom": 0, "magnetic_order": "none"}, "notes_on_the_results": {"notes": ["The study in r²SCAN has these doubts. The closed shell at a charge of 0 came out unstable beside a stable open one, from whose structure it wasn't started. So a lower form or spin of it may have been missed, and its energy and levels aren't settled. That charge may be the lowest in mid-gap, so the energy there isn't settled. With the Fermi level at the conduction-band bottom, Cu on Ge's site and a distant vacancy of Cu together may cost less, so there this vacancy may turn into such a pair. The hybrid ran only on its structures, so a level beside a charge of 0 isn't settled here either.", "A hybrid can put a charge's structures and spins in another order than r²SCAN does, and tends to favour bonds between anions. So any other one that r²SCAN had relaxed was to be repeated too, if by r²SCAN's differences of energy it would come within 0.2 eV of being stable in HSE06, within 0.5 eV at a charge that HSE06 hadn't yet run, or within 0.8 eV where it has more such bonds than r²SCAN's choice. That added five runs, at a charge of +1, 0, −1 and −2. For the charge of −1, a state with one more such bond and one unpaired electron lies 0.20 eV below the first one that HSE06 ran, and takes its place. r²SCAN had put it 0.49 eV above its own choice. For the charge of −2, a state with one more such bond and no unpaired electron lies 0.07 eV below the first one that HSE06 ran, and takes its place. r²SCAN had put it 0.67 eV above its own choice.", "The level (−2/−3) lies 1.65 eV above the valence-band top and 0.02 eV below the conduction-band bottom.", "At a charge of −3, with one unpaired electron and 47% of the atoms' spin on two S, its 4 nearest S (at first 2.25 Å away) move about 0.05 Å inwards. At a charge of −2, its 4 nearest S (at first 2.25 Å away) move by 0.1 to 0.5 Å inwards, and two S have formed a bond of 2.13 Å. At a charge of −1, with one unpaired electron and 57% of the atoms' spin on one S and one Cu, its 4 nearest S (at first 2.25 Å away) move by up to 0.1 Å outwards and 0.5 Å inwards, and two S have formed a bond of 2.14 Å. At a charge of 0, one S atom nearby moves 1.8 Å, into the empty site, and then has 2 S at 2.12 Å. At a charge of +1, with one unpaired electron and 76% of the atoms' spin on one S and two Cu, one S atom nearby moves 1.9 Å, into the empty site, and then has 2 S at 2.11 Å. At a charge of +2, one S atom nearby moves 2.2 Å, into the empty site, and then has 3 S at 2.13 to 2.21 Å.", "At a charge of −2 or above, the vacancy's holes can bond the anions around it in many ways. So further starting structures brought those anions together, or moved one towards the empty site. The most promising new structures, if any, were also relaxed in r²SCAN, and count where it finds them clearly lower. A still lower one isn't ruled out. That near the conduction-band bottom, and at so high a charge, (−2/−3) may not lie in the gap at all, given the error of the correction for the cell's size.", "At a charge of +2 it has in effect become S on Ge's site beside a vacancy of S. No barrier to that change was calculated, so a plain vacancy may persist, with other levels. Only the nearest neighbours are listed, so longer bonds may be left out.", "Separate calculations, on this crystal or similar ones, suggest that, at a charge of 0, −1, −2, −3 or −4, the vacancy may have a lower structure than this search found. So the values that this is estimated to change most aren't given, and others may be off by some tenths of an eV. The other values and notes are for the structures that were found, which may persist behind a barrier that wasn't calculated."]}, "run_times": {"this_property": ["Our DFT code, r²SCAN single point (16 atoms, 36 k-points): 9 s on 4 vCPUs (AMD EPYC).", "Our DFT code, HSE06 single point (16 atoms, 54 k-points): 75 s on 16 vCPUs (AMD EPYC).", "Our DFT code, r²SCAN single point with band energies (16 atoms, 64 k-points, bands at 4 k-points): 14 s on 4 vCPUs (AMD EPYC).", "Our DFT code, r²SCAN DFPT Γ-point phonons, permittivity and Born charges with their ground state (16 atoms, 72 k-points, 504-point k-mesh for the density and further k-points of its own for the field's response): 3.0 min on 16 vCPUs (AMD EPYC).", "pydefect, finite-size charge corrections, 58 runs: 1 to 4 s each on 4 vCPUs, summing to 2.2 min.", "Its runs, timed or not, include those on the perfect crystal, and the semilocal search for the defect's structures."]}}